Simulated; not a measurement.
{"formula": "As2S3", "space_group": "P-1", "property": "doping limits", "method": {"name": "r²SCAN+rVV10 supercells of the charged native defects, at one k-point, corrected for their size, and set against HSE06's band edges", "program": "VASP 6.6.1, with our DFT code for the band edges and the permittivity, and pydefect 0.10.1 for the correction", "known_error": "Where two crystals' limits differed by 0.75 eV or more, the one with the lower value had reached the higher measured carrier density in 26 of 26 p-type pairs, mostly against three oxides, and 36 of 47 n-type ones, and in wide gaps the limits can be too hopeful by 0.7 eV or more."}, "notes": ["A limit is the Fermi level at which the first of these native defects costs nothing, and says nothing of whether a dopant dissolves or is shallow.", "The remaining notes are on the crystal's structure and ground state.", "A real form can lie above another if it is made at high pressure or temperature. DFT can also misrank two forms, as r²SCAN puts rutile above anatase, and hcp Co above bcc.", "The gap in r²SCAN+rVV10 is typically 20 to 30% too narrow, by our tests."], "caution": "Some of these results are doubtful; see the notes after them.", "structure": {"cell": {"a": 5.759, "b": 8.807, "c": 10.266, "alpha": 77.9, "beta": 76.19, "gamma": 89.85}, "sites": [["As", "2i", 0.0648, 0.1369, 0.3318], ["As", "2i", 0.1881, 0.8271, 0.1626], ["As", "2i", 0.3766, 0.6764, 0.8339], ["As", "2i", 0.3911, 0.3616, 0.6723], ["S", "2i", 0.0543, 0.2759, 0.6262], ["S", "2i", 0.0985, 0.0804, 0.1213], ["S", "2i", 0.2475, 0.4236, 0.881], ["S", "2i", 0.2427, 0.3802, 0.2523], ["S", "2i", 0.311, 0.7761, 0.6228], ["S", "2i", 0.4986, 0.1182, 0.7556]], "relaxed_in": "r²SCAN+rVV10", "starting_structure": "a measured one from the Crystallography Open Database"}, "values": {"host_band_gap_eV": 2.64, "p_type_limit_above_valence_band_eV": null, "n_type_limit_below_conduction_band_eV": null, "growth_for_these_limits": "the best for each doping"}, "ground_state": {"method": "r²SCAN+rVV10", "program": "our DFT code", "energy_above_hull_meV_per_atom": 6, "magnetic_order": "none"}, "notes_on_the_results": {"notes": ["The limits are from vacancies of As and S; interstitial As and S; the antisites S on As and As on S. Of the sites of As and S, only three each were calculated. Net charges are in brackets, with any spin. With its electrons paired, each is taken at its usual charges. Unpaired electrons are tried where one of those states has a level for them. A listed state needn't be the defect's stable one anywhere in the gap, and at a high charge may include carriers that the host traps beside it. The supercell has 60 atoms, and its images lie 10.5 Å apart. There, at one mean-value k-point, away from Γ, VASP relaxed 29 defect structures with PBEsol, and then, with r²SCAN+rVV10, each defect's best at each charge that it held. A relaxation stops, often at its first step in the second functional, once it is predicted to gain under 4 meV more in the first or 8 meV in the second, and that gain is counted. One that runs out of steps may have up to 50 meV left. The size correction (after Kumagai and Oba) uses a static permittivity of 5.6 to 9.5 by axis.", "Aligned by the mean electrostatic potential, HSE06's valence-band top lies 0.31 eV below r²SCAN+rVV10's, and its conduction-band bottom 0.30 eV above r²SCAN+rVV10's, whose gap is 2.03 eV with the supercell's settings. HSE06 can make a gap this wide too narrow, and both limits too hopeful. In our tests the limits were up to 0.7 eV too hopeful in main-group oxides and nitrides, and the gaps fell shortest in salts, while those of titanates and a tantalate were about right. The chemical potentials are bounded by the crystal's competing phases, calculated in our DFT code with r²SCAN+rVV10 at 0 K. Any lower form of its own formula is ignored.", "p-type limit: not settled, since the whole cell rearranged around interstitial As (5+), one form of interstitial As (3+) and interstitial As (2+), which might pin first. The structures that did settle put it at −0.35 eV or more, counted from the valence-band top into the gap. Only with the Fermi level at that value would interstitial As (3+) and S on As (+) cost nothing. This is with chemical potentials, counted from the elements at 0 K, of −0.40 eV for As and −0.01 eV for S.", "In that growth, with the Fermi level at the valence-band top, the formation energies, in the order in which the donors would pin it, are 1.06 eV for interstitial As (3+), 0.35 eV for S on As (+), 0.86 eV for the S vacancy (2+) and 0.84 eV for the S vacancy (+, spin 1/2). Where a defect costs more at a greater charge, by these energies it never takes that charge with the Fermi level in the gap. Interstitial As (3+) has 3 S at 2.31 to 2.75 Å.", "n-type limit: not settled, since the whole cell rearranged around one form of the S vacancy (2−) and interstitial S (2−), which might pin first. The structures that did settle put it at 0.31 eV or more, counted from the conduction-band bottom into the gap. With the Fermi level at that value, the As vacancy (3−) costs nothing. This is with chemical potentials, counted from the elements at 0 K, of −0.14 eV for As and −0.18 eV for S, in equilibrium with solid As₄S₄ from the Materials Project.", "In that growth, with the Fermi level at the conduction-band bottom, the formation energies, in the order in which the acceptors would pin it, are −0.92 eV for the As vacancy (3−), −0.16 eV for the As vacancy (2−, spin 1/2), −0.07 eV for As on S (−), −0.08 eV for the S vacancy (2−) and 0.41 eV for the S vacancy (−, spin 1/2). Around the As vacancy (3−), its 3 nearest S (at first 2.28 Å away) move by up to 0.6 Å outwards.", "Interstitial As (5+) and interstitial As (4+) are left out, since each doesn't hold that charge here, and takes electrons from the valence band or from distant atoms. Whether a defect holds a charge was tested only in PBEsol or r²SCAN, so a state that is left out might be held with the Fermi level between r²SCAN's band edge and HSE06's.", "The remaining notes are on the crystal's structure and ground state.", "The crystal lies 6 meV per atom above another structure of this formula, a measured one (COD 9008211) in space group P2_1/c."]}, "run_times": {"this_property": ["Our DFT code, r²SCAN single point (20 atoms, 24 k-points): 14 s on 4 vCPUs (AMD EPYC).", "Our DFT code, r²SCAN single point (20 atoms, 84 k-points): 11 s on 16 vCPUs (AMD EPYC).", "Our DFT code, r²SCAN single point with band energies, 4 runs (20 atoms): from 8 s (24 k-points, bands at 30 k-points) to 17 s (24 k-points, bands at 85 k-points) on 16 vCPUs (AMD EPYC), summing to 44 s.", "Our DFT code, HSE06 single point with band energies (20 atoms, 24 k-points, bands at 3 k-points): 2.2 min on 32 vCPUs (AMD EPYC).", "Our DFT code, r²SCAN DFPT Γ-point phonons, permittivity and Born charges with their ground state (20 atoms, 36 k-points, further k-points of its own for the field's response): 1.7 min on 16 vCPUs (AMD EPYC).", "pydefect, finite-size charge corrections, 38 runs: 2 to 3 s each on 4 vCPUs, summing to 83 s.", "Our DFT code, r²SCAN DFPT permittivity and Born charges with their ground state (20 atoms, 36 k-points, further k-points of its own for the field's response): 44 s on 16 vCPUs (AMD EPYC).", "Our DFT code, RPA@r²SCAN dielectric matrix at one q-point with its ground state (20 atoms, 2 k-points, 2,060 empty bands, 150 eV screening cutoff): 2.1 min on 16 vCPUs (AMD EPYC).", "Our DFT code, DD-RSH-CAM single point (20 atoms, 24 k-points): 2.8 min on 32 vCPUs (AMD EPYC).", "Our DFT code, DD-RSH-CAM's screened stand-in single point with band energies (20 atoms, 24 k-points, bands at 4 k-points): 3.7 min on 32 vCPUs (AMD EPYC).", "Its runs, timed or not, include those on the perfect crystal, and any on an element, but not those behind its hull of competing phases."]}}